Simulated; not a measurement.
{"formula": "Sb4O5Cl2", "space_group": "P2_1/c", "property": "one free layer's structure and bands, and the energy to peel it off the crystal", "method": {"name": "r²SCAN+rVV10, with HSE06 for the gap that is marked so", "program": "dft", "known_error": "In our tests its exfoliation energies lay within the wide scatter of measurements for three crystals and 35% under the one measurement for a fourth, the gaps of 11 monolayers were on average a fifth narrower than tunnelling spectra give on a substrate (which itself narrows them), and the ionisation energies of three dichalcogenides were within 0.15 eV of the usual values on a substrate, so that with the narrow gaps their affinities came out 0.4 to 0.6 eV too large, while wide-gap BN's ionisation energy was 1.5 eV too small. Those tests were all without HSE06."}, "notes": ["X lies along the layer's a, and Y along its b.", "The layer's other figures leave out spin–orbit coupling.", "The layer was relaxed with about 14 Å of vacuum between its images, keeping its symmetry, and wasn't tested for distortions or unstable vibrations. Its cell is converged to about 0.3% by its stress, with any steps made between relaxations in fixed cells.", "The space group and the ground state are the bulk crystal's, as are the sizes of the errors in the later notes, though their warnings about the method hold for the layer too.", "The remaining notes are on the crystal's structure and ground state.", "The gap in r²SCAN+rVV10 is typically 20 to 30% too narrow, by our tests.", "With spin–orbit coupling a gap in r²SCAN+rVV10 is usually too narrow, so it needn't be nearer the real one than the gap without."], "caution": "Some of these results are doubtful; see the notes after them.", "structure": {"free_layer": {"layer_group_in_its_standard_setting": "p2_1/b11", "cell": {"a": 5.158, "b": 13.275, "gamma": 90.0}, "columns": ["element", "x", "y", "height_Å"], "atoms": [["Sb", 0.5772, 0.2846, -1.406], ["Sb", 0.9228, 0.7846, -1.406], ["Sb", 0.2248, 0.0511, -1.087], ["Sb", 0.2752, 0.5511, -1.087], ["Sb", 0.7248, 0.4489, 1.087], ["Sb", 0.7752, 0.9489, 1.087], ["Sb", 0.0772, 0.2154, 1.406], ["Sb", 0.4228, 0.7154, 1.406], ["O", 0.0078, 0.9152, -0.488], ["O", 0.4922, 0.4152, -0.488], ["O", 0.1699, 0.7012, -0.382], ["O", 0.3301, 0.2012, -0.382], ["O", 0.0, 0.5, 0.0], ["O", 0.5, 0.0, 0.0], ["O", 0.6699, 0.7988, 0.382], ["O", 0.8301, 0.2988, 0.382], ["O", 0.5078, 0.5848, 0.488], ["O", 0.9922, 0.0848, 0.488], ["Cl", 0.2056, 0.3431, -2.885], ["Cl", 0.2944, 0.8431, -2.885], ["Cl", 0.7056, 0.1569, 2.885], ["Cl", 0.7944, 0.6569, 2.885]], "relaxed_in": "r²SCAN+rVV10"}, "bulk_crystal": {"cell": {"a": 6.246, "b": 5.135, "c": 13.42, "beta": 98.51}, "sites": [["Sb", "4e", 0.1874, 0.223, 0.5536], ["Sb", "4e", 0.2074, 0.6143, 0.8001], ["O", "2a", 0, 0, 0], ["O", "4e", 0.0708, 0.0072, 0.4186], ["O", "4e", 0.0728, 0.1632, 0.2098], ["Cl", "4e", 0.4879, 0.2073, 0.885]], "relaxed_in": "r²SCAN+rVV10", "starting_structure": "a measured one from the Crystallography Open Database"}}, "values": {"exfoliation_energy_meV_per_Å2": 33.6, "exfoliation_energy_meV_per_atom": 105, "exfoliation_energy_without_relaxing_the_layer_meV_per_Å2": 42.4, "layer_band_gap_eV": 3.54, "layer_gap_is_direct": null, "layer_least_direct_gap_eV": 3.56, "layer_least_direct_gap_at": "a point 0.8 of the way from Γ to X", "layer_band_gap_hse06_eV": 4.23, "layer_band_gap_with_spin_orbit_eV": 3.52, "layer_ionisation_energy_eV": 7.08, "layer_electron_affinity_eV": 3.53, "layer_magnetic_order": "none", "layer_thickness_between_outermost_nuclei_Å": 5.77, "layer_strain_when_freed_percent": {"least": -1.1, "greatest": 0.4}, "layer_spacing_in_the_crystal_Å": 6.18, "shortest_contact_between_layers_Å": 3.24}, "ground_state": {"method": "r²SCAN+rVV10", "program": "dft", "energy_above_hull_meV_per_atom": 0, "magnetic_order": "none"}, "notes_on_the_results": {"notes": ["The layer's gap comes out indirect, with its valence top at a point 0.7 of the way from Γ to X and its conduction bottom at a point 0.9 of the way from Γ to X, but by under 0.1 eV, too little for the method to settle.", "In HSE06, by the DFT code, at the same positions and without spin–orbit coupling, the layer's gap is 4.23 eV, direct or nearly so. The crystal's gap in HSE06 is 3.52 eV.", "In the DFT code's r²SCAN+rVV10, the layer's gap is 3.52 eV with spin–orbit coupling and 3.54 eV without.", "The shortest contact between the crystal's layers is Sb–Cl, which may be partly a chemical bond, unlike those in the van der Waals crystals of our tests."]}, "run_times": {"this_property": ["r²SCAN+rVV10 single point, 7 runs (22 atoms): from 9 s to 13 s (both of those: 50 k-points) on 16 vCPUs (AMD EPYC), summing to 75 s.", "r²SCAN+rVV10 single point (22 atoms, 10 k-points, cell with vacuum): 37 s on 4 vCPUs (AMD EPYC).", "r²SCAN+rVV10 relaxation in a fixed cell, 4 runs (22 atoms, 10 k-points, cell with vacuum): from 15 s (6 steps) to 29 s (11 steps) on 16 vCPUs (AMD EPYC), summing to 91 s.", "r²SCAN+rVV10 single point with band energies, 3 runs (22 atoms, 10 k-points, cell with vacuum): from 27 s (bands at 28 k-points) to 37 s (bands at 47 k-points) on 16 vCPUs (AMD EPYC), summing to 94 s.", "HSE06 single point with band energies (22 atoms, 4 k-points, bands at 3 k-points, cell with vacuum): 31 s on 32 vCPUs (AMD EPYC).", "HSE06 single point with band energies (22 atoms, 24 k-points, bands at 6 k-points): 40 s on 16 vCPUs (AMD EPYC).", "r²SCAN+rVV10 single point with band energies, 3 runs (22 atoms, 8 k-points, cell with vacuum): from 23 s (bands at 28 k-points) to 40 s (bands at 47 k-points) on 16 vCPUs (AMD EPYC), summing to 91 s.", "r²SCAN+rVV10 single point (22 atoms, 6 k-points, cell with vacuum): 28 s on 4 vCPUs (AMD EPYC).", "r²SCAN+rVV10+SOC single point with band energies (22 atoms, 6 k-points, bands at 16 k-points, cell with vacuum): 42 s on 16 vCPUs (AMD EPYC).", "Together these used 2.3 vCPU-hours."]}}